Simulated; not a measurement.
{"formula": "Mn3Si", "space_group": "Fm-3m", "property": "relaxed structure and ground state", "method": {"name": "r²SCAN", "program": "dft", "in_general": "The crystal is relaxed with density functional theory in a plane-wave PAW code, using r²SCAN, a meta-GGA functional, with spin. DFT starts from a learned potential's guess (PET-MAD or PET-OMat) where that lies near the starting structure, and from the starting structure too where the guess goes far. A few collinear magnetic orders are tried wherever a moment survives, and the relaxation keeps the starting symmetry unless such an order lowers it. All this is at 0 K, for perfectly ordered crystals, without zero-point energy, spin–orbit coupling, a Hubbard U or long-range dispersion forces."}, "values": {"volume_Å3_per_atom": 11.24, "density_g_per_cm3": 7.12, "formation_energy_eV_per_atom": -0.203, "cohesive_energy_eV_per_atom": 3.79, "band_gap_eV": 0.0, "magnetic_order": "ferrimagnetic", "net_spin_moment_μB_per_formula_unit": 1.0, "largest_atomic_spin_moment_μB": 3.08}, "structure": {"cell": {"a": 5.645}, "sites": [["Mn", "4a", 0, 0, 0], ["Mn", "8c", 0.25, 0.25, 0.25], ["Si", "4b", 0.5, 0.5, 0.5]], "relaxed_in": "r²SCAN", "starting_structure": "a measured one from the Crystallography Open Database", "before_relaxation": {"space_group": "Fm-3m", "cell": {"a": 5.722}, "sites": [["Mn", "4a", 0, 0, 0], ["Mn", "8c", 0.25, 0.25, 0.25], ["Si", "4b", 0.5, 0.5, 0.5]]}}, "measured": ["Measured at an unlisted temperature: a = 5.722 Å (Acta Chemica Scandinavica, 1960; COD 9015794). The relaxed volume is 4.0% smaller."], "notes_on_the_results": {"notes": ["Relaxed Mn₃Si: space group Fm-3m, 4 atoms in the primitive cell, 11.24 Å³ per atom, 7.12 g/cm³", "Neighbours: Mn1 has 8 Mn at 2.44 Å and 6 Si at 2.82 Å. Mn2 has 10 Mn (4 at 2.44 and 6 at 2.82 Å) and 4 Si at 2.44 Å. Si has 14 Mn (8 at 2.44 and 6 at 2.82 Å). The shortest Si–Si distance is 3.99 Å.", "Formation energy: −0.203 eV per atom, from antiferromagnetic δ-Mn (space group Im-3m, lower in r²SCAN than its usual form) and Si (space group Fd-3m).", "Cohesive energy: 3.79 eV per atom, from free atoms. The elements' own are Mn 3.23, Si 4.67. The calculated values leave out spin–orbit coupling.", "Magnetism: ferrimagnetic, with a net moment of 1.00 μB per formula unit (μ₀M = 0.259 T). Spins are opposed in all of the Mn1–Mn2 pairs at 2.44 Å and in none of the Mn2–Mn2 pairs at 2.82 Å. The moments within atomic spheres, whose radii are about 0.4 of each atom's shortest bond and so grow with it, are Mn1 3.08, Mn2 −1.09, Si 0.07 μB.", "This is the lowest state found from 14 collinear starts. On the structure relaxed from parallel spins, rougher runs with fewer k-points give the states these energies in meV per Mn, by the share of pairs that are opposed: parallel on Mn1 with Mn2 opposed, −107; half of Mn1–Mn2 at 2.41 Å and none of Mn2–Mn2 at 2.78 Å (0.6 to 2.9 μB on Mn), −75; 3/4 of Mn1–Mn2 at 2.41 Å and half of Mn2–Mn2 at 2.78 Å, −60; parallel (0.7 to 1.6 μB on Mn), 0. The order that ends lowest has all of Mn1–Mn2 at 2.41 Å and none of Mn2–Mn2 at 2.78 Å opposed. With each relaxed and with the full k-points, this state lies 124 meV per Mn below the state that is the list's zero. The list leaves out further states, from −40 up.", "Band gap (r²SCAN): none, so it is a metal. The density of states at the Fermi level, averaged over about 0.1 eV, is 0.52 per eV per atom. Its spin polarisation is 100%, in favour of the majority spin. It is a half-metal: the minority spin has a gap of 1.12 eV, with the Fermi level 0.42 eV above the gap's lower edge."]}, "run_times": {"this_calculation": ["r²SCAN single point, 15 runs: from 3 s (4 atoms, 1,024 k-points, spin-polarised, light settings) to 43 s (8 atoms, 432 k-points, spin-polarised, light settings) on 4 vCPUs, summing to 4.3 min.", "r²SCAN relaxation, 4 runs (4 atoms, spin-polarised): from 7 s (1,024 k-points, 6 steps) to 19 s (1,024 k-points, 5 steps) on 4 vCPUs, summing to 56 s.", "r²SCAN relaxation, 6 runs (spin-polarised): from 4 s (4 atoms, 17×17×17 k-mesh, 2 steps) to 21 s (8 atoms, 500 k-points, 12 steps) on 16 vCPUs (AMD EPYC), summing to 51 s.", "r²SCAN single point, 2 runs (spin-polarised, light settings): 55 s (4 atoms, 9×9×9 k-mesh) and 97 s (8 atoms, 512 k-points) on 4 vCPUs.", "r²SCAN single point with band energies, 2 runs (4 atoms, 17×17×17 k-mesh, spin-polarised): 8 s (bands at 11 k-points) and 11 s (bands at 177 k-points) on 4 vCPUs (AMD EPYC).", "Together these used 46 vCPU-minutes."]}}